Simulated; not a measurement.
{"formula": "VCuAl", "space_group": "P4/nmm", "property": "relaxed structure and formation energy", "method": {"name": "r²SCAN", "program": "dft", "known_error": "On alloys and other crystals with few anions or none in our tests, it missed measured formation enthalpies by 0.05 eV per atom and volumes by 1.5% on average. Its competing phases and elements may have used any of our builds. Put on one zero, their energies agreed within 0.13 meV per atom in nine of ten, but about one magnetic run in fifty ended in another state."}, "notes": ["A learned potential took the relaxation's first steps, and DFT finished it. No distortion of lower symmetry was looked for, except any that an order of spins or orbitals brings, so the crystal may be unstable against one.", "The hull is built from a list of measured and predicted phases of these elements, in the same method. Most of those were relaxed by a learned potential and then loosely by DFT, which in a few left the potential's cell as it was.", "In our tests the cohesive energies of 22 transition metals missed by 0.4 eV per atom on average, and a compound carries its elements' errors in proportion.", "The states at the Fermi level are averaged over about 0.1 eV.", "The formation energy is relative to bcc V, fcc Cu and fcc Al."], "structure": {"origin_choice": 2, "cell": {"a": 3.066, "c": 8.44}, "sites": [["V", "2c", 0.25, 0.25, 0.0655], ["Cu", "2c", 0.25, 0.25, 0.4174], ["Al", "2c", 0.25, 0.25, 0.74]], "relaxed_in": "r²SCAN", "before_relaxation": {"source": "a calculated one from the Alexandria database", "space_group": "P4/nmm", "origin_choice": 2, "cell": {"a": 3.09, "c": 8.508}, "sites": [["V", "2c", 0.25, 0.25, 0.0663], ["Cu", "2c", 0.25, 0.25, 0.4159], ["Al", "2c", 0.25, 0.25, 0.7415]]}}, "values": {"formation_energy_eV_per_atom": -0.216, "energy_above_hull_meV_per_atom": 51, "cohesive_energy_eV_per_atom": 4.27, "band_gap_eV": 0.0, "states_at_fermi_level_per_eV_per_atom": 0.5, "unenhanced_sommerfeld_coefficient_mJ_per_K2_per_mol_of_atoms": 1.18, "density_g_per_cm3": 5.92, "volume_Å3_per_atom": 13.22, "magnetic_order": "none", "dimensions_of_bonding": 3, "is_polar": false, "nearest_neighbours_Å": {"V–V": 2.43, "Cu–Al": 2.54}, "neighbours": {"V": "8 V (4 at 2.43 and 4 at 3.07 Å), 5 Al (4 at 2.72 and 1 at 2.75 Å) and 1 Cu at 2.97 Å", "Cu": "5 Al (4 at 2.54 and 1 at 2.72 Å), 4 Cu at 2.58 Å and 1 V at 2.97 Å", "Al": "5 Cu (4 at 2.54 and 1 at 2.72 Å), 5 V (4 at 2.72 and 1 at 2.75 Å) and 4 Al at 3.07 Å"}, "lowest_mixture_of_other_formulas": [{"formula": "Cu9Al4", "space_group": "P-43m", "share_of_atoms": 0.394, "formation_energy_eV_per_atom": -0.23, "structure_is_from": "the Materials Project"}, {"formula": "V3Al", "space_group": "Fm-3m", "share_of_atoms": 0.364, "formation_energy_eV_per_atom": -0.278, "structure_is_from": "our own calculations"}, {"formula": "VCuAl2", "space_group": "P4/mmm", "share_of_atoms": 0.242, "formation_energy_eV_per_atom": -0.308, "structure_is_from": "Alexandria"}], "energy_above_that_mixture_meV_per_atom": 51}, "notes_on_the_results": {"notes": ["Another structure of this formula, one built by analogy with a form of NbCuAl, in space group Amm2, lies 3 meV per atom above the crystal, which counts as a tie, and its volume is about 4% larger.", "The relaxed crystal is itself among the listed phases, one from Alexandria.", "No lower state came from starting with parallel or opposed spins. The first, coarse run had moments, which died in the relaxation."]}, "run_times": {"relaxation_and_ground_state": ["The learned potential PET-OMat, first guess at the structure, which DFT may not use (6 atoms): 8 s on 4 vCPUs (AMD EPYC).", "r²SCAN single point, 12 runs: from 4 s (6 atoms, 384 k-points, light settings) to 39 s (12 atoms, 256 k-points, spin-polarised, light settings) on 4 vCPUs, summing to 2.9 min.", "r²SCAN relaxation (6 atoms, 432 k-points, spin-polarised, 6 steps): 4 s on one H100 GPU.", "r²SCAN relaxation (6 atoms, 432 k-points, spin-polarised, 6 steps): 30 s on 4 vCPUs (Intel Xeon Platinum 8259CL).", "r²SCAN single point with band energies (6 atoms, 588 k-points, bands at 256 k-points): 7 s on 16 vCPUs (Intel Xeon).", "Together these used 16 vCPU-minutes and 4 s of an H100."]}}